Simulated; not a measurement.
{"formula": "Cs3HF2", "space_group": "P-3m1", "property": "Bader charges", "method": {"name": "r²SCAN+rVV10, with Bader's analysis of the density", "program": "our DFT code", "known_error": "In our tests on over 100 crystals, our DFT code's and VASP's mean charges of an element differed by 0.01 e in the median, and by about 0.3 e at most, in perchlorates, where our DFT code's match a calculation with all the electrons."}, "notes": ["Sites are numbered by element in the order of the structure's list, and are given only where an element's atoms differ by 0.05 e or more.", "A Bader charge is not an oxidation state: in a salt it's usually smaller, and in an alloy it also counts how the atoms share the space.", "Our own script averages the atoms' charges, and gives any maximum of the density on a bond between two like atoms of a non-metal or metalloid to those atoms.", "The remaining notes are on the crystal's structure and ground state.", "The gap in r²SCAN+rVV10 is typically 20 to 30% too narrow, by our tests."], "values": {"mean_charges_e": {"Cs": 0.85, "H": -0.76, "F": -0.89}, "charges_of_unlike_sites_e": {"Cs1": 0.89, "Cs2": 0.82}, "mean_basin_volumes_Å3": {"Cs": 37.3, "H": 18.7, "F": 17.7}}, "structure": {"cell": {"a": 4.266, "c": 10.524}, "sites": [["Cs", "1a", 0, 0, 0], ["Cs", "2d", "1/3", "2/3", 0.3207], ["H", "1b", 0, 0, 0.5], ["F", "2d", "1/3", "2/3", 0.8397]], "relaxed_in": "r²SCAN+rVV10", "starting_structure": "a calculated one from the Open Quantum Materials Database"}, "ground_state": {"method": "r²SCAN+rVV10", "program": "our DFT code", "energy_above_hull_meV_per_atom": 5, "magnetic_order": "none"}, "run_times": {"this_property": ["Our DFT code, r²SCAN+rVV10 single point with Bader charges (6 atoms, 243 k-points): 16 s on 4 vCPUs (Intel Xeon)."]}}